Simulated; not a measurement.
{"formula": "Ta3CoAl2C", "space_group": "Fd-3m", "property": "magnetic ground state among collinear orders", "method": {"name": "r²SCAN", "program": "dft", "known_error": "On metals of V to Ni other than oxides and halides in our tests, it told rightly whether a magnet has a net moment or is an antiferromagnet in 82 of 96, made strong magnets' net moments 14% too large on average, and gave moments to 13 of 22 that have no magnetic order. Its competing phases and elements may have used one too. Put on one zero, their energies agreed within 0.13 meV per atom in nine of ten, but about one magnetic run in fifty ended in another state."}, "notes": ["The values leave out spin–orbit coupling."], "values": {"magnetic_order": "none", "kind_of_order_is_decided_in_this_method": true, "net_moment_μB_per_formula_unit": 0.0}, "structure": {"origin_choice": 2, "cell": {"a": 11.536}, "sites": [["Ta", "48f", 0.4359, 0.125, 0.125], ["Co", "16c", 0, 0, 0], ["Al", "32e", 0.2065, 0.2065, 0.2065], ["C", "16d", 0.5, 0.5, 0.5]], "relaxed_in": "r²SCAN", "starting_structure": "a calculated one from the Materials Project"}, "ground_state": {"method": "r²SCAN", "program": "dft", "energy_above_hull_meV_per_atom": 0}, "notes_on_the_results": {"notes": ["No lower state came from starting with parallel or opposed spins. The first, coarse run had moments, which died in the relaxation."]}}